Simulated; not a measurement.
{"formula": "CaCuP2O7", "space_group": "P2_1/c", "property": "the electronic and static permittivities, Born charges and optical vibrations at Γ", "method": {"name": "the dielectric response, starting from the crystal as relaxed in r²SCAN+rVV10", "program": "our DFT code", "run_in": "r²SCAN+rVV10, with HSE06's ε∞", "as_run": ["Our DFT code calculated the vibrations at Γ and the Born charges in r²SCAN+rVV10, from the forces and the Berry phases with atoms moved, for the relaxed crystal, in its magnetic order. Perturbation theory here doesn't take that functional with spin, so the electronic permittivity is HSE06's, on the same structure. In our tests HSE06's electronic permittivity was 5% below the measured one in MnO, and 7 to 25% below PBEsol+U's in four oxides."], "by_quantity": ["birefringence: HSE06, on the structure from r²SCAN+rVV10, of the electrons alone, at long wavelengths; in size", "electronic permittivity: HSE06, on the structure from r²SCAN+rVV10", "refractive index: HSE06, on the structure from r²SCAN+rVV10, of the electrons alone, at long wavelengths"], "in_general": "Perturbation theory gives the electronic permittivity and, except in most magnets, the Born charges. Where it can't take the ground state's functional, another stands in. Harmonic vibrations give the ions' part. Against measurements, r²SCAN's electronic permittivity was typically 5% off (HSE06's 2%), at worst 31% high or 66% low, and the top frequency 3%. Across 120 crystals, r²SCAN's static permittivity was typically 4% off below 20, and 21% above. Our DFT code gives the electrons' response and force constants. A repeat uses VASP. Our own scripts take slopes where runs give only forces or Berry phases, impose symmetry and sum rules, find the modes, and apply Gonze and Lee's formulas."}, "notes": ["Our DFT code calculated the vibrations at Γ and the Born charges in r²SCAN+rVV10, from the forces and the Berry phases with atoms moved, for the relaxed crystal, in its magnetic order. Perturbation theory here doesn't take that functional with spin, so the electronic permittivity is HSE06's, on the same structure. In our tests HSE06's electronic permittivity was 5% below the measured one in MnO, and 7 to 25% below PBEsol+U's in four oxides."], "structure": {"cell": {"a": 5.204, "b": 7.998, "c": 13.184, "beta": 112.08}, "sites": [["Ca", "4e", 0.0102, 0.1766, 0.2225], ["Cu", "4e", 0.3157, 0.6398, 0.6113], ["P", "4e", 0.3267, 0.2001, 0.0138], ["P", "4e", 0.4069, 0.0281, 0.6622], ["O", "4e", 0.1165, 0.18, 0.8995], ["O", "4e", 0.1717, 0.0433, 0.7024], ["O", "4e", 0.252, 0.1026, 0.0996], ["O", "4e", 0.306, 0.1055, 0.5419], ["O", "4e", 0.3336, 0.6252, 0.7673], ["O", "4e", 0.3701, 0.665, 0.4707], ["O", "4e", 0.498, 0.6496, 0.1538]], "relaxed_in": "r²SCAN+rVV10", "starting_structure": "a measured one from the Crystallography Open Database"}, "values": {"electronic_permittivity": "2.86 (in HSE06, on the structure from r²SCAN+rVV10)", "static_permittivity": 7.5, "refractive_index": "1.691 (in HSE06, on the structure from r²SCAN+rVV10)", "birefringence": "0.059 (in HSE06, on the structure from r²SCAN+rVV10)", "lowest_optical_vibration_at_Γ_in_cm⁻¹": "78 (in r²SCAN+rVV10)", "highest_vibration_at_Γ_without_the_longitudinal_shift_in_cm⁻¹": "1203 (in r²SCAN+rVV10)", "highest_vibration_at_Γ_with_the_longitudinal_shift_in_cm⁻¹": 1220}, "notes_on_the_results": {"notes": ["Electronic permittivity ε∞, with the ions held: 2.93 along b, and from 2.73 to 2.92 in the plane of a and c, with a mean of 2.86. Well below the gap and above the vibrations, the mean gives a refractive index of 1.691, and the birefringence is 0.059.", "Born charges in e, as means over directions, with their range over an element's sites: Ca +2.57, Cu +2.05, P +3.62 to +3.68, O −1.83 to −1.63.", "Static permittivity, with the ions free and the cell held: 7.84 along b, and from 7.03 to 7.69 in the plane of a and c, with a mean of 7.52. Of the 4.66 that the ions add to the mean, 0.78 comes from the vibration at 188 cm⁻¹ (kinetic energy 59% Ca and 30% O). The lowest vibration that adds 0.1 or more is at 118 cm⁻¹ (44% Ca, 42% O and 11% Cu), and adds 0.24. The polar vibrations' mean frequency, weighted by what each adds and taken over inverse squares, is 217 cm⁻¹.", "Optical vibrations at Γ, without the longitudinal shift, run from 78 to 1203 cm⁻¹, and number 129. The lowest one's kinetic energy is 37% O, 24% Cu, 20% Ca and 18% P, and the highest one's 57% O and 43% P. With the field that a long polar wave brings, the highest frequency in any direction is 1220 cm⁻¹.", "For comparison, the crystal was relaxed again and calculated wholly in PBEsol, with a U of 7 eV on Cu, without dispersion forces. Its volume there is 1.8% larger. That gives a mean electronic permittivity of 3.25 and a static one of 8.44, with the lowest vibration at 77 cm⁻¹."]}, "run_times": {"this_calculation": ["Our DFT code, r²SCAN+rVV10 finite-difference Γ-point phonons with their ground state (44 atoms, 30 k-points, spin-polarised): 7.9 h on 16 vCPUs (Intel Xeon).", "Our DFT code, r²SCAN+rVV10 single point with Berry-phase polarisation, 67 runs (44 atoms, 72 k-points, spin-polarised): 4.0 to 13 min each on 16 vCPUs, summing to 7.7 h.", "Our DFT code, HSE06 single point (44 atoms, 12 k-points, spin-polarised): 65 s on 16 vCPUs (AMD EPYC).", "Our DFT code, HSE06 DFPT permittivity and Born charges with their ground state (44 atoms, 12 k-points, spin-polarised): 25 min on 32 vCPUs (AMD EPYC).", "Our DFT code, PBEsol+U single point, 3 runs (44 atoms, spin-polarised): from 11 s (24 k-points) to 57 s (72 k-points) on 16 vCPUs, summing to 83 s.", "Our DFT code, PBEsol+U search for the lowest filling of the orbitals (44 atoms, 6 k-points, spin-polarised, light settings): 42 s on 4 vCPUs (AMD EPYC).", "Our DFT code, PBEsol+U relaxation (44 atoms, 24 k-points, spin-polarised, 7 steps): 54 s on 16 vCPUs (Intel Xeon).", "Our DFT code, PBEsol+U single point with band energies, 3 runs (44 atoms, 72 k-points, spin-polarised): from 55 s (bands at 15 k-points) to 1.9 min (bands at 79 k-points) on 16 vCPUs (Intel Xeon), summing to 4.3 min.", "Our DFT code, PBEsol+U DFPT Γ-point phonons, permittivity and Born charges with their ground state (44 atoms, 30 k-points, 48-point k-mesh for the field's response in a reduced basis, spin-polarised): 3.1 h on 16 vCPUs (AMD EPYC).", "Together these used 313 vCPU-hours."]}}